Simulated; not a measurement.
{"formula": "FeGeOSe", "space_group": "Pca2_1", "property": "spontaneous polarisation and its reversal", "method": {"name": "r²SCAN, with a search for a non-polar structure from which the Berry phase could be followed, at 0 K", "program": "The DFT code, with our own scripts for that search", "known_error": "The error of these figures isn't known, since our tests against measurement counted no such run."}, "notes": ["The search went on to far references, which take a large shear, or a shift of over 1.2 Å for some atom or 0.56 Å as a root mean square.", "Of six far references that were found, DFT was given only the two that a learned potential, PET-OMat, chose after relaxing each itself. No value here is the potential's.", "References were sought only in the cell of the crystal's magnetic order. An antipolar order that needs a larger cell wasn't tried, and could lie far lower, even below the crystal.", "The remaining notes are on the crystal's structure and ground state.", "r²SCAN can choose the wrong magnetic order, or give one to a crystal that really has none."], "caution": "The crystal's structure or ground state is in some doubt; see the notes after the results.", "structure": {"cell": {"a": 8.091, "b": 7.036, "c": 5.373}, "sites": [["Fe", "4a", 0.0876, 0.1496, 0], ["Ge", "4a", 0.1088, 0.6089, 0.1415], ["O", "4a", 0.0233, 0.4112, 0.9421], ["Se", "4a", 0.0978, 0.1329, 0.4741]], "relaxed_in": "r²SCAN", "starting_structure": "a calculated one from the Open Quantum Materials Database"}, "values": {"spontaneous_polarisation_μC_per_cm2": null, "switching_barrier_upper_bound_meV_per_atom": null, "polar_well_depth_upper_bound_meV_per_atom": null, "ideal_switching_field_upper_bound_MV_per_cm": null}, "ground_state": {"method": "r²SCAN", "program": "dft", "energy_above_hull_meV_per_atom": 215, "magnetic_order": "antiferromagnetic"}, "notes_on_the_results": {"notes": ["No polarisation or barrier is given. The reference is a non-polar structure halfway to the reversed crystal, but it came out with no gap, or one under 0.15 eV, which in a magnet may be a failing of the calculation. Each atom is taken straight to a nearby place of its kind in the reversed copy, so routes on which a group turns far, and most on which layers slide, aren't tried.", "Relaxed with its symmetry held, the reference has space group P2/c, and came out 55.6 meV per atom above the crystal.", "With its own axes and origin, it has a = 5.243 Å, b = 7.277 Å, c = 7.533 Å and beta = 94.04°, with Fe at 4g (0.2054, 0.1747, 0.3766), Ge at 4g (0.2521, 0.3683, 0.7973), O at 4g (0.2472, 0.4206, 0.4137) and Se at 4g (0.2609, 0.1256, 0.0568).", "This reference did relax, but we give no depth for the polar well where a calculation on its route failed or is in doubt.", "A far one, in space group P2/c, lies 149 meV per atom above the crystal. It gives no polarisation, since it came out with no gap, or one under 0.15 eV, which in a magnet may be a failing of the calculation.", "The remaining notes are on the crystal's structure and ground state.", "In its magnetic order, a distortion shifts atoms by up to 0.02 Å, which is averaged out in the structure that is given.", "Without a U, the gap in r²SCAN of a compound with moments on an open d shell can be several times too narrow."]}, "run_times": {"this_property": ["r²SCAN relaxation, 9 runs (32 atoms, spin-polarised): from 20 s (36 k-points, 2 steps) to 6.1 min (36 k-points, 21 steps) on 16 vCPUs, summing to 20 min.", "r²SCAN single point, 6 runs (32 atoms, spin-polarised): from 39 s (72 k-points) to 4.5 min (180 k-points) on 16 vCPUs (Intel Xeon), summing to 12 min.", "The learned potential PET-OMat, screening of polarisation-switching paths (32 atoms, 6 paths): 83 s on 4 vCPUs (AMD EPYC).", "Together these used 8.7 vCPU-hours."]}}